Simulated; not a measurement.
{"formula": "Ni6Sn2B", "space_group": "Fm-3m", "property": "relaxed structure and formation energy", "method": {"name": "r²SCAN", "program": "dft", "known_error": "On alloys and other crystals with few anions or none in our tests, it missed measured formation enthalpies by 0.05 eV per atom and volumes by 1.5% on average. Its competing phases and elements may have used one too. Put on one zero, their energies agreed within 0.13 meV per atom in nine of ten, but about one magnetic run in fifty ended in another state."}, "notes": ["A learned potential took the relaxation's first steps, and DFT finished it. No distortion of lower symmetry was looked for, except any that an order of spins or orbitals brings, so the crystal may be unstable against one.", "The values with spin–orbit coupling rest on a further run, with no atom moved. All the others leave it out.", "The hull is built from a list of measured and predicted phases of these elements, in the same method. Most of those were relaxed by a learned potential and then loosely by DFT, which in a few left the potential's cell as it was.", "In our tests the cohesive energies of 22 transition metals missed by 0.4 eV per atom on average, and a compound carries its elements' errors in proportion.", "The states at the Fermi level are averaged over about 0.1 eV.", "r²SCAN puts grey tin, the reference for Sn, about 0.1 eV per atom too far below white tin, the metal (against the real difference in Mehl et al., arXiv:2010.07168). So a metal's formation energy can be about 0.1 eV too high for each Sn atom, as our fit to measured intermetallics also finds, with a wide scatter. That changes its energy above the hull only where elemental Sn is a competing phase."], "caution": "Some of these results are doubtful; see the notes after them.", "structure": {"cell": {"a": 7.55}, "sites": [["Ni", "24e", 0.2569, 0, 0], ["Sn", "8c", 0.25, 0.25, 0.25], ["B", "4a", 0, 0, 0]], "relaxed_in": "r²SCAN", "before_relaxation": {"source": "a calculated one from the Alexandria database", "space_group": "Fm-3m", "cell": {"a": 7.633}, "sites": [["Ni", "24e", 0.2566, 0, 0], ["Sn", "8c", 0.25, 0.25, 0.25], ["B", "4a", 0, 0, 0]]}}, "values": {"formation_energy_eV_per_atom": -0.19, "energy_above_hull_meV_per_atom": 50, "cohesive_energy_eV_per_atom": 4.7, "band_gap_eV": 0.0, "states_at_fermi_level_per_eV_per_atom": 0.6, "unenhanced_sommerfeld_coefficient_mJ_per_K2_per_mol_of_atoms": 1.42, "density_g_per_cm3": 9.27, "volume_Å3_per_atom": 11.95, "magnetic_order": "none", "formation_energy_with_spin_orbit_eV_per_atom": -0.188, "band_gap_with_spin_orbit_eV": 0.0, "states_at_fermi_level_with_spin_orbit_per_eV_per_atom": 0.6, "dimensions_of_bonding": 3, "is_polar": false, "nearest_neighbours_Å": {"Ni–B": 1.94, "Ni–Sn": 2.67}, "neighbours": {"Ni": "1 B at 1.94 Å, 8 Ni (4 at 2.60 and 4 at 2.74 Å) and 4 Sn at 2.67 Å", "Sn": "12 Ni at 2.67 Å [cuboctahedron]", "B": "6 Ni at 1.94 Å [BNi₆ octahedron]"}, "shortest_distances_of_other_pairs_Å": {"Sn–Sn": 3.77}, "lowest_mixture_of_other_formulas": [{"formula": "Ni21Sn2B6", "space_group": "Fm-3m", "share_of_atoms": 0.537, "formation_energy_eV_per_atom": -0.261, "structure_is_from": "the Materials Project"}, {"formula": "Ni3Sn2", "space_group": "Pnma", "share_of_atoms": 0.463, "formation_energy_eV_per_atom": -0.215, "structure_is_from": "the Materials Project"}], "energy_above_that_mixture_meV_per_atom": 50}, "notes_on_the_results": {"notes": ["The formation energy is relative to ferromagnetic fcc Ni, grey Sn and α-rhombohedral B.", "Learned potentials relaxed some other structures of this formula and put them higher, and DFT didn't calculate them, so one may still be lower. The nearest is in space group P-62m, and is estimated to lie about 50 meV per atom higher.", "The relaxed crystal is itself among the listed phases, one from Alexandria.", "No lower state came from starting with parallel or opposed spins."]}, "run_times": {"relaxation_and_ground_state": ["The learned potential PET-OMat, first guess at the structure, which DFT may not use (9 atoms): 8 s on 4 vCPUs (Intel Xeon).", "r²SCAN single point, 10 runs (9 atoms): from 6 s (7×7×7 k-mesh, light settings) to 23 s (7×7×7 k-mesh, spin-polarised, light settings) on 4 vCPUs (AMD EPYC), summing to 1.8 min.", "r²SCAN single point, 3 runs (18 atoms, spin-polarised, light settings): from 8 s (256 k-points) to 12 s (216 k-points) on 16 vCPUs (AMD EPYC), summing to 29 s.", "r²SCAN relaxation (9 atoms, 7×7×7 k-mesh, 7 steps): 12 s on 4 vCPUs (AMD EPYC).", "r²SCAN single point with band energies (9 atoms, 432 k-points, bands at 72 k-points): 11 s on 4 vCPUs (AMD EPYC).", "r²SCAN single point with density of states (9 atoms, 6×6×6 k-mesh, 12×12×12 k-mesh for the density of states): 12 s on 4 vCPUs (AMD EPYC).", "r²SCAN+SOC single point with density of states (9 atoms, 6×6×6 k-mesh, 12×12×12 k-mesh for the density of states): 12 s on 16 vCPUs (AMD EPYC).", "Together these used 21 vCPU-minutes."]}}